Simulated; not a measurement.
{"formula": "SrTiO3", "space_group": "P4mm", "property": "shifts of the vibrations at Γ with pressure", "method": {"name": "harmonic modes at Γ, from force constants by perturbation theory in r²SCAN, in cells with 2% less and more volume, with the shape and atoms relaxed", "program": "The DFT code, with our own scripts for the modes and their slopes", "known_error": "In our tests on 14 insulators without moments, half of 62 measured slopes, all under 10 cm⁻¹ per GPa, were met within 0.4, and nine in ten within 1.1."}, "notes": ["A Grüneisen parameter is −d ln ν/d ln V, and a slope is that times the frequency over the bulk modulus, both at zero pressure and 0 K.", "A line whose frequency is imaginary or zero is given no shift.", "In our tests, two codes' Grüneisen parameters differed by up to 0.15 for lines above 170 cm⁻¹, and mostly by up to 0.4 for those from 90 to 150, and none under 90 was compared. For a line near 90 cm⁻¹ that pressure softens fast, they were −5.9 and −4.4.", "Polar modes are taken at their transverse frequencies.", "A negative frequency is an imaginary one.", "The remaining notes are on the crystal's structure and ground state.", "The gap in r²SCAN is typically 20 to 30% too narrow, by our tests."], "caution": "Some of these results are doubtful; see the notes after them.", "structure": {"cell": {"a": 3.904, "c": 3.922}, "sites": [["Sr", "1a", 0, 0, 0], ["Ti", "1b", 0.5, 0.5, 0.4965], ["O", "1b", 0.5, 0.5, 0.0161], ["O", "2c", 0.5, 0, 0.516]], "relaxed_in": "r²SCAN", "starting_structure": "a calculated one from the Open Quantum Materials Database"}, "values": {"highest_mode_slope_cm-1_per_GPa": null, "highest_mode_gruneisen_parameter": null, "least_gruneisen_parameter_of_modes_from_50_cm-1": null, "modes": [{"frequency_cm-1": -51, "symmetry": "E", "allowed_in": "Raman and infrared", "gruneisen_parameter": null, "slope_cm-1_per_GPa": null, "kinetic_energy_and_motion": "O 69%, Ti 25%; stretches Ti–O"}, {"frequency_cm-1": 124, "symmetry": "A1", "allowed_in": "Raman and infrared", "gruneisen_parameter": null, "slope_cm-1_per_GPa": null, "kinetic_energy_and_motion": "O 64%, Sr 36%"}, {"frequency_cm-1": 163, "symmetry": "E", "allowed_in": "Raman and infrared", "gruneisen_parameter": null, "slope_cm-1_per_GPa": null, "kinetic_energy_and_motion": "Ti 48%, Sr 46%"}, {"frequency_cm-1": 199, "symmetry": "A1", "allowed_in": "Raman and infrared", "gruneisen_parameter": null, "slope_cm-1_per_GPa": null, "kinetic_energy_and_motion": "Ti 74%, Sr 17%; stretches Ti–O"}, {"frequency_cm-1": 253, "symmetry": "B1", "allowed_in": "Raman", "gruneisen_parameter": null, "slope_cm-1_per_GPa": null, "kinetic_energy_and_motion": "O 100%"}, {"frequency_cm-1": 253, "symmetry": "E", "allowed_in": "Raman and infrared", "gruneisen_parameter": null, "slope_cm-1_per_GPa": null, "kinetic_energy_and_motion": "O 100%"}, {"frequency_cm-1": 536, "symmetry": "E", "allowed_in": "Raman and infrared", "gruneisen_parameter": null, "slope_cm-1_per_GPa": null, "kinetic_energy_and_motion": "O 100%; stretches Ti–O"}, {"frequency_cm-1": 549, "symmetry": "A1", "allowed_in": "Raman and infrared", "gruneisen_parameter": null, "slope_cm-1_per_GPa": null, "kinetic_energy_and_motion": "O 100%; stretches Ti–O"}], "bulk_modulus_GPa": 162, "percent_change_of_axes_for_1_percent_of_volume": {"a": 0.25, "c": 0.5}}, "measured": ["The measured highest infrared-active phonon that isn't an LO mode is 546 cm⁻¹, at room temperature, by infrared reflectivity, on a bulk crystal, for the crystal whose published structure has space group Pm-3m (Xu et al., Nature Communications, 2024).", "A measured frequency includes anharmonicity, which a harmonic one leaves out, and a mode that the measurement doesn't see can lie higher.", "Measured on SrTiO3 (cubic perovskite, Pm-3m): bulk modulus 174 GPa (adiabatic).", "Measured on SrTiO3 (Pm-3m): bulk modulus 176 GPa.", "Measured on SrTiO3 (perovskite, cubic, Pm-3m): bulk modulus 172.03 GPa (298 K, isothermal, from single-crystal elastic constants, ultrasonic pulse)."], "ground_state": {"method": "r²SCAN", "program": "dft", "energy_above_hull_meV_per_atom": 0, "magnetic_order": "none"}, "notes_on_the_results": {"notes": ["The line at 549 cm⁻¹ moves too unevenly on the two sides to have a single slope. Squeezing and stretching give Grüneisen parameters of 0.53 and −0.05. Any other figure for such a line is the mean of the two sides', and counts as no value.", "An imaginary frequency means that in r²SCAN the crystal would distort along that vibration. Moving the atoms along the vibration at 51i cm⁻¹ would lower the space group to Cm or Pm, or further, depending on how its components are combined.", "No shift counts as a value, since the structure is unstable as calculated.", "Its harmonic spectrum, by frozen waves, has a mode of 56i cm⁻¹ at A, so the crystal may distort at 0 K, and all of this is for the undistorted structure."]}, "run_times": {"this_property": ["r²SCAN relaxation in a fixed cell, 7 runs (5 atoms, 588 k-points): from 9 s (1 step) to 22 s (7 steps) on 4 vCPUs (AMD EPYC), summing to 94 s.", "r²SCAN DFPT Γ-point phonons with their ground state, 3 runs (5 atoms, 250 k-points): 28 to 29 s each on 4 vCPUs (AMD EPYC), summing to 85 s.", "Together these used 12 vCPU-minutes."]}}